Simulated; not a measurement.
{"formula": "Ba3MgRu2O9", "space_group": "P6_3/mmc", "property": "refractive index and optical absorption", "method": {"name": "r²SCAN by independent particles, moved to HSE06's gap, without excitons, local fields, phonons or spin–orbit coupling", "program": "dft", "known_error": "We have no test on magnets, and in our tests on 54 other crystals with direct gaps over 1.2 eV, it missed the refractive index measured below the gap by 3% on average."}, "notes": ["In a magnet one shift for all transitions is crude, and those within an ion's own shell, which colour many such crystals, are missing.", "The onsets share the error of HSE06's gap. In our one test on a magnet of a 4d or 5d metal HSE06's gap was about 2 eV wider than the measured one, and in 44 magnetic insulators of 3d metals it missed by 0.7 eV on average.", "The remaining notes are on the crystal's structure and ground state.", "r²SCAN can choose the wrong magnetic order, or give one to a crystal that really has none."], "caution": "The crystal's structure or ground state is in some doubt; see the notes after the results.", "structure": {"cell": {"a": 5.773, "c": 14.167}, "sites": [["Ba", "2b", 0, 0, 0.25], ["Ba", "4f", "1/3", "2/3", 0.0905], ["Mg", "2a", 0, 0, 0], ["Ru", "4f", "1/3", "2/3", 0.6536], ["O", "6h", 0.5165, 0.033, 0.25], ["O", "12k", 0.1717, 0.3434, 0.5833]], "relaxed_in": "r²SCAN", "starting_structure": "a calculated one from the Materials Project"}, "values": {"refractive_index_at_long_wavelengths": 2.31, "electronic_permittivity": 5.33, "refractive_index_at_589_nm": 2.5, "refractive_index_at_589_nm_by_polarisation": {"across c": 2.39, "along c": 2.69}, "birefringence_at_long_wavelengths": 0.162, "birefringence_at_589_nm": 0.297, "abbe_number": null, "onset_of_direct_absorption_at_1_per_μm_eV": 2.79, "onset_above_band_gap_eV": 0.11, "onset_of_direct_absorption_at_10_per_μm_eV": 2.96, "direct_absorption_at_589_nm_per_μm": 0, "efficiency_of_an_ideal_solar_cell_0.5_μm_thick_by_direct_absorption_percent": 7.3}, "ground_state": {"method": "r²SCAN", "program": "dft", "energy_above_hull_meV_per_atom": 0, "magnetic_order": "antiferromagnetic"}, "notes_on_the_results": {"notes": ["Every transition is moved up by 1.31 eV, which makes the least direct gap 2.68 eV, as in HSE06. That is also its band gap.", "The transition across r²SCAN's least direct gap, at M, is forbidden or nearly so: its Kane energy 2|p|²/m is under 0.01 eV. No transition at that point up to 3.0 eV higher has a mean Kane energy of 1 eV.", "The polarisations' onsets lie close together: their spread, from where one reaches 1 per μm to where all do, is 0.02 eV.", "Up to 10 eV, the mean ε₂, smoothed, has peaks of 8.0 at 3.1 eV, 3.8 at 4.5 eV, 5.7 at 7.0 eV and 5.3 at 8.9 eV.", "The mean index rises by 0.2480 from 656 to 486 nm, for an Abbe number of 6.0, which doesn't count, since the crystal absorbs at or near those wavelengths.", "Sunlight (AM1.5G) offers 4.2 mA/cm² above the band gap of 2.68 eV, of which a film 500 nm thick on a mirror, with no reflection at its front, absorbs 3.4. With only the radiative loss of a perfect absorber with that gap, a film's efficiency would be 7.3%.", "The remaining notes are on the crystal's structure and ground state.", "Against the structure on which the magnetic orders were first compared, the lowest one's relaxation strains the crystal by up to 1.8% and shifts atoms by up to 0.11 Å.", "Without a U, the gap in r²SCAN of a compound with moments on an open d shell can be several times too narrow.", "The ground state leaves out spin–orbit coupling, which is strong on Ru, and can change or remove the moments, and with them the order and any gap."]}, "run_times": {"this_property": ["HSE06 single point (30 atoms, 32 k-points, spin-polarised): 71 s on 16 vCPUs (AMD EPYC).", "r²SCAN single point with independent-particle optics, 2 runs (30 atoms, 147 k-points, spin-polarised): 75 s (1 k-point for the optics, 89 empty bands) and 22 min (139 empty bands) on 16 vCPUs (AMD EPYC).", "Together these used 6.6 vCPU-hours."]}}